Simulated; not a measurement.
{"formula": "TiV3Se8", "space_group": "R-3m", "property": "relaxed structure and formation energy", "method": {"name": "r²SCAN+rVV10", "program": "dft", "known_error": "On layered crystals in our tests, it missed measured formation enthalpies by 0.08 eV per atom and volumes by 1.9% on average. Its competing phases and elements may have used any of our builds. Put on one zero, their energies agreed within 0.13 meV per atom in nine of ten, but about one magnetic run in fifty ended in another state."}, "notes": ["A learned potential took the relaxation's first steps, and DFT finished it. No distortion of lower symmetry was looked for, except any that an order of spins or orbitals brings, so the crystal may be unstable against one.", "The hull is built from a list of measured and predicted phases of these elements, in the same method. Most of those were relaxed by a learned potential and then loosely by DFT, which in a few left the potential's cell as it was.", "In our tests the cohesive energies of 22 transition metals missed by 0.4 eV per atom on average, and a compound carries its elements' errors in proportion.", "The states at the Fermi level are averaged over about 0.1 eV.", "A label such as Se1 counts that element's sites, in the structure's order.", "The formation energy is relative to ω-Ti (lower in r²SCAN+rVV10 than its usual form), bcc V and trigonal Se.", "Without a U, r²SCAN+rVV10 can turn an insulating sulfide or selenide with moments into a metal, as r²SCAN did GaV₄S₈ in our tests, though most such metals had no gap in HSE06 either.", "r²SCAN+rVV10 can give a metal moments that are too large, or that the real one lacks, and can choose the wrong order."], "caution": "Some of these results are doubtful; see the notes after them.", "structure": {"cell": {"a": 6.841, "c": 18.95}, "sites": [["Ti", "3a", 0, 0, 0], ["V", "9e", 0.5, 0, 0], ["Se", "6c", 0, 0, 0.2529], ["Se", "18h", 0.1653, 0.8347, 0.5846]], "relaxed_in": "r²SCAN+rVV10", "before_relaxation": {"source": "a calculated one from the Alexandria database", "space_group": "R-3m", "cell": {"a": 6.806, "c": 20.571}, "sites": [["Ti", "3a", 0, 0, 0], ["V", "9e", 0.5, 0, 0], ["Se", "6c", 0, 0, 0.2578], ["Se", "18h", 0.1645, 0.8355, 0.5898]]}}, "values": {"formation_energy_eV_per_atom": -0.953, "energy_above_hull_meV_per_atom": 16, "cohesive_energy_eV_per_atom": 4.4, "band_gap_eV": 0.0, "states_at_fermi_level_per_eV_per_atom": 0.22, "unenhanced_sommerfeld_coefficient_mJ_per_K2_per_mol_of_atoms": 0.51, "density_g_per_cm3": 5.4, "volume_Å3_per_atom": 21.34, "magnetic_order": "ferromagnetic", "kind_of_order_is_decided_in_this_method": false, "net_moment_μB_per_formula_unit": 3.53, "dimensions_of_bonding": 2, "is_polar": false, "nearest_neighbours_Å": {"V–Se": 2.5, "Ti–Se": 2.53}, "neighbours": {"Ti": "6 Se at 2.53 Å [TiSe₆ octahedron, angles 86 to 94°]", "V": "6 Se (2 at 2.50 and 4 at 2.51 Å) [VSe₆ octahedron, angles 85 to 95°]", "Se1": "3 V at 2.50 Å", "Se2": "2 V at 2.51 Å and 1 Ti at 2.53 Å"}, "shortest_distances_of_other_pairs_Å": {"Ti–V": 3.42, "V–V": 3.42}, "lowest_mixture_of_other_formulas": [{"formula": "V5Se8", "space_group": "C2/m", "share_of_atoms": 0.56, "formation_energy_eV_per_atom": -0.987, "structure_is_from": "the Materials Project"}, {"formula": "TiSe2", "space_group": "P-3m1", "share_of_atoms": 0.25, "formation_energy_eV_per_atom": -1.304, "structure_is_from": "the Materials Project"}, {"formula": "V2Se9", "space_group": "C2/c", "share_of_atoms": 0.19, "formation_energy_eV_per_atom": -0.471, "structure_is_from": "the Materials Project"}], "energy_above_that_mixture_meV_per_atom": 16}, "notes_on_the_results": {"notes": ["Through its 6 Se, Ti shares edges with 6 V. Through its 6 Se, V shares edges with 2 Ti and 4 V.", "The strongest bonds, judged by their lengths, form layers, and the shortest contact between those is Se–Se at 3.76 Å.", "No other structure of this formula was found to lie lower.", "The magnetic order is undecided, since the lowest states are too close to rank with confidence."]}, "run_times": {"relaxation_and_ground_state": ["The learned potential PET-OMat, first guess at the structure, which DFT may not use (12 atoms): 9 s on 4 vCPUs (Intel Xeon).", "r²SCAN+rVV10 single point, 2 runs (12 atoms): 14 s (36 k-points, spin-polarised) and 16 s (6×6×6 k-mesh, light settings) on 4 vCPUs (AMD EPYC).", "r²SCAN+rVV10 single point, 15 runs (spin-polarised, light settings): from 8 s (12 atoms, 256 k-points) to 56 s (48 atoms, 64 k-points) on 16 vCPUs (AMD EPYC), summing to 5.5 min.", "r²SCAN+rVV10 relaxation, 7 runs (spin-polarised): from 17 s (12 atoms, 196 k-points, 2 steps) to 58 s (24 atoms, 100 k-points, 7 steps) on 16 vCPUs, summing to 3.5 min.", "r²SCAN+rVV10 single point with band energies (12 atoms, 8×8×8 k-mesh, bands at 94 k-points, spin-polarised): 29 s on 16 vCPUs (AMD EPYC).", "Together these used 2.6 vCPU-hours."]}}